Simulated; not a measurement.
{"formula": "VFe3Pt4", "space_group": "Pmma", "property": "Bader charges", "method": {"name": "r²SCAN, with Bader's analysis of the density", "program": "our DFT code", "known_error": "In our tests on over 100 crystals, our DFT code's and VASP's mean charges of an element differed by 0.01 e in the median, and by about 0.3 e at most, in perchlorates, where our DFT code's match a calculation with all the electrons."}, "notes": ["Sites are numbered by element in the order of the structure's list, and are given only where an element's atoms differ by 0.05 e or more.", "A Bader charge is not an oxidation state: in a salt it's usually smaller, and in an alloy it also counts how the atoms share the space.", "Our own script averages the atoms' charges, and gives any maximum of the density on a bond between two like atoms of a non-metal or metalloid to those atoms.", "Electrons between the atoms, as in an electride, count as an atom's unless the density has a maximum there.", "The values leave out spin–orbit coupling.", "The remaining notes are on the crystal's structure and ground state.", "r²SCAN puts the magnetic metals Cr, Fe and Co too low in energy beside many of their compounds, so one that has been made can seem unstable, most of all where that element is among its competing phases.", "r²SCAN can give a metal moments that are too large, or that the real one lacks, and can choose the wrong order."], "structure": {"cell": {"a": 8.831, "b": 5.44, "c": 4.664}, "sites": [["V", "2a", 0, 0, 0], ["Fe", "2b", 0, 0.5, 0], ["Fe", "2e", 0.25, 0, 0.3434], ["Fe", "2f", 0.25, 0.5, 0.3445], ["Pt", "4h", 0, 0.2503, 0.5], ["Pt", "4k", 0.25, 0.251, 0.8546]], "relaxed_in": "r²SCAN", "starting_structure": "a calculated one from the Alexandria database"}, "values": {"mean_charges_e": {"V": 1.28, "Fe": 0.73, "Pt": -0.87}, "charges_of_unlike_sites_e": {"Fe1": 0.67, "Fe2": 0.73, "Fe3": 0.8}, "mean_basin_volumes_Å3": {"V": 9.4, "Fe": 10.2, "Pt": 18.0}}, "ground_state": {"method": "r²SCAN", "program": "our DFT code", "energy_above_hull_meV_per_atom": 27, "magnetic_order": "ferrimagnetic"}, "run_times": {"this_property": ["Our DFT code, r²SCAN single point with Bader charges (16 atoms, 384 k-points, spin-polarised): 1.9 min on 16 vCPUs (Intel Xeon)."]}}